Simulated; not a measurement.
{"formula": "TlSrIn2Br5", "space_group": "Cmc2_1", "property": "orbital make-up of the electronic states", "method": {"name": "r²SCAN+rVV10, with Löwdin's projections of the states", "program": "our DFT code", "known_error": "In our tests on 61 crystals, our DFT code and VASP agreed within 0.05 eV on a centre and 1 point on a share nine times in ten, but another choice of orbitals often changes a share by 10 to 60% of itself, and typically moves a centre by 0.1 eV, or by 0.3 for an early metal's d and 0.7 for a metal's p."}, "notes": ["Our DFT code projects the states on free atoms' orbitals, made orthogonal by Löwdin's method, and our own script averages over energy, so counts and shares are approximate.", "A shell's centre is the mean energy of the middle 80% of its filled states, over all its element's atoms, and its marks are the means around their 10% and 90% points. Its count includes its share of the bonds, so a formally empty shell has one too.", "Energies are from the valence-band top, and states are counted down to −17 eV. A shell may have gaps between its marks, so its centre is a mean and needn't be a level. Weight in a distant band can pull a mark far out, and the centre too.", "The shares of the highest filled and the lowest empty state are means over any states that are degenerate with them. Those within 0.3 eV can differ, since a flatter band nearby can outweigh that state.", "The rest of the states lies in shells that aren't named, such as most elements' outer s, or in no orbital, as between the atoms. Most metals' empty p shells aren't projected on, so their neighbours' counts and shares take in part of that weight.", "The empty d shell of Sr is projected on for the shares, and not for the counts.", "The d shell of Sr is wide enough to take in part of the neighbours' states, so its weight in the filled states can be too high.", "These states are calculated without spin–orbit coupling, which would split Br 4p, In 5p and Tl 6p.", "The remaining notes are on the crystal's structure and ground state.", "Without spin–orbit coupling, the gap in r²SCAN+rVV10 of a halide of Tl or Pb is typically about 10% too narrow.", "With spin–orbit coupling a gap in r²SCAN+rVV10 is usually too narrow, so it needn't be nearer the real one than the gap without."], "caution": "The crystal's structure or ground state is in some doubt; see the notes after the results.", "structure": {"cell": {"a": 4.401, "b": 19.533, "c": 15.616}, "sites": [["Tl", "4a", 0, 0.0504, 0], ["Sr", "4a", 0, 0.2591, 0.4103], ["In", "4a", 0, 0.3653, 0.1697], ["In", "4a", 0, 0.4237, 0.7797], ["Br", "4a", 0, 0.0238, 0.6843], ["Br", "4a", 0, 0.105, 0.4249], ["Br", "4a", 0, 0.214, 0.0393], ["Br", "4a", 0, 0.2511, 0.7751], ["Br", "4a", 0, 0.4114, 0.3638]], "relaxed_in": "r²SCAN+rVV10", "starting_structure": "a calculated one from the Alexandria database"}, "values": {"filled_shells": {"Tl 6s": {"electrons_per_atom": 1.9, "centre_eV": -4.34, "lower_mark_eV": -5.5, "upper_mark_eV": -1.0}, "Tl 6p": {"electrons_per_atom": 0.8, "centre_eV": null, "lower_mark_eV": null, "upper_mark_eV": -1.9}, "In 5s": {"electrons_per_atom": 1.9, "centre_eV": -2.63, "lower_mark_eV": -4.6, "upper_mark_eV": -0.4}, "In 5p": {"electrons_per_atom": 0.8, "centre_eV": null, "lower_mark_eV": null, "upper_mark_eV": -1.3}, "Br 4p": {"electrons_per_atom": 5.5, "centre_eV": -2.49, "lower_mark_eV": -3.8, "upper_mark_eV": -1.4}}, "shares_within_0.3_eV_of_the_valence_band_top_percent": {"Br 4p": 49, "In 5s": 43, "In 5p": 4, "Tl 6s": 1, "Sr 4d": 1, "the rest": 1}, "shares_within_0.3_eV_of_the_conduction_band_bottom_percent": {"Tl 6p": 58, "In 5p": 25, "Br 4p": 7, "Sr 4d": 1, "the rest": 7}, "shares_of_the_highest_filled_state_percent": {"Br 4p": 48, "In 5s": 46, "In 5p": 3, "Sr 4d": 1, "Tl 6s": 1, "the rest": 1}, "shares_of_the_lowest_empty_state_percent": {"Tl 6p": 63, "In 5p": 21, "Br 4p": 8, "Sr 4d": 1, "the rest": 8}}, "ground_state": {"method": "r²SCAN+rVV10", "program": "our DFT code", "energy_above_hull_meV_per_atom": 96, "magnetic_order": "none"}, "notes_on_the_results": {"notes": ["Part of Tl 6p lies far down, among the s bands, which pull its lower mark down to −14.7 eV, and can pull its centre too, which comes out at −4.44 eV, so neither is given as a value.", "Part of In 5p lies far down, among the s bands, which pull its lower mark down to −14.7 eV, and can pull its centre too, which comes out at −4.20 eV, so neither is given as a value.", "The remaining notes are on the crystal's structure and ground state.", "The crystal's relaxation moved far from the starting structure."]}, "run_times": {"this_property": ["Our DFT code, r²SCAN+rVV10 single point with density of states, 2 runs (18 atoms, 108 k-points, 676-point k-mesh for the density of states): 4.0 to 4.6 min each on 16 vCPUs (Intel Xeon).", "Of these, the runs added for the analysis of the shells (methods run: r²SCAN+rVV10) used 65 vCPU-minutes.", "Of these, the runs added for the analysis of the band edges (methods run: r²SCAN+rVV10) used 74 vCPU-minutes.", "A calculation may also rest on runs that weren't added for it."]}}